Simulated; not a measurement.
{"formula": "Nb2Co2AlSb", "space_group": "I-42d", "property": "dielectric response", "method": {"name": "r²SCAN perturbation theory, at 0 K", "program": "dft"}, "notes": ["In our tests on crystals that have gaps under 1.5 eV and no Pb or Bi, the electronic permittivity was up to 40% off.", "The indices and the reflectance, at normal incidence, hold well below the gap and above the vibrations, and the polarisability is by Clausius and Mossotti's relation. A single permittivity is a mean over directions, and the single index and the reflectance follow from the mean electronic permittivity. The principal indices are listed lowest first, and the birefringence is their spread.", "Tensors have x along a and y in the plane of a and b, and a Born tensor is that of the atom at its site's listed position, with a row for each direction of the field.", "The listed frequencies are harmonic, at Γ and transverse, with each degenerate set given once. Stability away from Γ wasn't calculated.", "The static permittivity is for a cell that keeps its shape, so it leaves out any part from a piezoelectric strain.", "The values leave out spin–orbit coupling.", "The remaining notes are on the crystal's structure and ground state.", "r²SCAN puts the magnetic metals Cr, Fe and Co too low in energy beside many of their compounds, so one that has been made can seem unstable, most of all where that element is among its competing phases.", "In an intermetallic compound, boride, carbide or silicide of a transition metal, the gap in r²SCAN can be too wide as well as too narrow."], "caution": "Some of these results are doubtful; see the notes after them.", "structure": {"cell": {"a": 5.827, "c": 11.654}, "sites": [["Nb", "8c", 0, 0, 0.2434], ["Co", "8d", 0.2448, 0.25, 0.125], ["Al", "4a", 0, 0, 0], ["Sb", "4b", 0, 0, 0.5]], "relaxed_in": "r²SCAN", "starting_structure": "a calculated one from the Open Quantum Materials Database"}, "values": {"static_permittivity": 34.4, "electronic_permittivity": 22.2, "ionic_permittivity": 12.2, "refractive_index": 4.71, "principal_refractive_indices": [4.708, 4.708, 4.715], "birefringence": 0.007, "reflectance_below_the_gap": 0.422, "electronic_polarisability_Å3_per_formula_unit": 20.7, "static_permittivity_tensor": [[34.5, 0, 0], [0, 34.5, 0], [0, 0, 34.2]], "electronic_permittivity_tensor": [[22.2, 0, 0], [0, 22.2, 0], [0, 0, 22.2]], "born_charges_e": [{"site": "Nb", "mean": 4.27, "tensor": [[4.51, 0.52, 0], [0.64, 4.08, 0], [0, 0, 4.23]]}, {"site": "Co", "mean": -5.93, "tensor": [[-5.96, 0, 0], [0, -5.95, 0.11], [0, -0.13, -5.88]]}, {"site": "Al", "mean": 1.5, "tensor": [[1.56, 0.09, 0], [-0.09, 1.56, 0], [0, 0, 1.4]]}, {"site": "Sb", "mean": 1.81, "tensor": [[1.77, -0.19, 0], [0.19, 1.77, 0], [0, 0, 1.89]]}], "infrared_active_frequencies_cm-1": [113, 125, 148, 178, 204, 214, 248, 249, 259, 270, 280, 325, 333, 340], "permittivity_that_each_adds": [0.0, 0.06, 0.0, 0.0, 0.29, 0.0, 1.39, 2.58, 4.58, 1.2, 1.29, 0.3, 0.43, 0.12], "other_optical_frequencies_cm-1": [113, 198, 202, 206, 239, 240, 271, 292, 358], "highest_polar_longitudinal_frequency_cm-1": 350}, "ground_state": {"method": "r²SCAN", "program": "dft", "energy_above_hull_meV_per_atom": 40, "magnetic_order": "none"}, "notes_on_the_results": {"notes": ["The k-mesh may be coarse for the vibrations. It wasn't refined further, since a small error in their forces would change the static permittivity by under 4%.", "The least direct gap is only 0.84 eV in r²SCAN, whose gaps are usually too narrow, so the electronic permittivity and the figures that grow with it may be too large. In our tests r²SCAN's ε∞ was 7% above measurement in GaAs, but 29% in Cu₂O, whose band edge has d states.", "Of the 12.2 that the ions add to the mean permittivity, 4.58 comes from the vibration at 259 cm⁻¹ (kinetic energy 53% Co, 27% Nb and 21% Sb), 2.58 from that at 249 cm⁻¹ (70% Co and 29% Nb) and 1.39 from that at 248 cm⁻¹ (62% Nb and 23% Sb). The lowest vibration that adds 0.1 or more is at 204 cm⁻¹ (78% Co and 18% Nb), and adds 0.29. The polar vibrations' mean frequency, weighted by what each adds and taken over inverse squares, is 260 cm⁻¹.", "The lowest optical vibration's kinetic energy is 52% Sb and 42% Nb, and the highest one's 82% Al and 15% Nb."], "on_the_method": {"known_error": "In our tests against measurements, in r²SCAN, electronic permittivities over 5, in transition metals' compounds, were typically 16% too high (12 crystals), and static ones from 20 to 40 were 16% off (20, mostly measured at room temperature)."}}, "run_times": {"this_property": ["r²SCAN DFPT Γ-point phonons, permittivity and Born charges with their ground state (12 atoms, 147 k-points, further k-points of its own for the field's response): 51 s on 16 vCPUs (AMD EPYC)."]}}